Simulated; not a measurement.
{"series": "Mo((CH3)3CN)2(N(CH3)2)2* → Mo(CH3C(CH2)(CH3)N)((CH3)3CN)(N(CH3)2)2* + H* on Mo(110)", "what_changes": "the layer that covers the face", "about": "These values are gathered from the members' own records, and the series may have further members that aren't given here. A pair of members is compared in the methods that have both. The methods disagree on it if two put it in opposite orders, each by more than any stated margin, and it's otherwise too close to tell if one is within that margin. Signs are counted likewise. A percentage is null where the mean size is within the margin. Agreement between methods doesn't show that they're right.", "quantities": [{"quantity": "the top above the free molecule, in eV", "methods_and_checks": ["Plane-wave PAW DFT. rev-vdW-DF2 made the structures and vibrations, from starts that learned potentials proposed, and r²SCAN+rVV10, optB88-vdW and RPBE are single points on those structures. optB88-vdW is close kin to rev-vdW-DF2, so their agreement shows little. RPBE has no dispersion, so it binds large fragments too weakly, to the slab and to each other. A star marks what is adsorbed. Energies are electronic, with no zero-point energy unless they say so. PET-MAD ran with D3 dispersion. A covered cell keeps its whole layer, and no barrier to getting through that is counted. Against 15 barriers of small molecules on Ru, Rh, Ir and NiAl, derived from measurements (three are those of functionals that match molecular beams, one of them RPBE), the mean absolute error was 0.41 eV (46% of the mean size) in rev-vdW-DF2, 0.50 (55%) in r²SCAN+rVV10, 0.35 (39%) in optB88-vdW and 0.16 (18%) in RPBE. On average rev-vdW-DF2 put the 7 from the gas 0.56 eV (77%) too low, the 5 splittings on the surface 0.29 eV (31%) too low and the 3 recombinations 0.28 eV (22%) too high. In rev-vdW-DF2, 29 differences between them of over 0.2 eV (0.87 on average) were 58% off, and 86% had the right sign. So rev-vdW-DF2 missed our pass mark (0.2 eV and 25%, with differences under 50% off and 85% right in sign). RPBE met it. Trends between faces are barely tested. No measured case had a halogen, a precursor or a large ligand, or was on Mo or a silicide. That check is of clean faces. Among spectators only two values were checked, water's binding among O on Ru and CO's barrier to burning among O on Rh (with 0.44 of a layer, against the measured 0.5), and the mean absolute error was 0.18 eV (20% of the mean size) in rev-vdW-DF2, 0.33 (37%) in r²SCAN+rVV10, 0.18 (21%) in optB88-vdW and 0.27 (30%) in RPBE. These are too few for a pass."], "members": [{"member": "none", "rev-vdW-DF2": -3.92, "r²SCAN+rVV10": -4.48, "optB88-vdW": -3.82, "RPBE": 0.51}, {"member": "(CH3)3CN*, 2 in the cell, or 1.1 a nm²", "note": "Its own record lists doubts.", "rev-vdW-DF2": -3.44, "r²SCAN+rVV10": -3.99, "optB88-vdW": -3.43, "RPBE": 1.54}, {"member": "N(CH3)2*, 3 in the cell, or 1.7 a nm²", "rev-vdW-DF2": -3.56, "r²SCAN+rVV10": -4.08, "optB88-vdW": -3.66, "RPBE": 1.13}, {"member": "(CH3)3CN*, 4 in the cell, or 2.3 a nm²", "rev-vdW-DF2": -1.07, "r²SCAN+rVV10": -1.57, "optB88-vdW": -1.09, "RPBE": 4.75}, {"member": "C2H5*, 6 in the cell, or 3.4 a nm²", "note": "Its own record lists doubts. ", "rev-vdW-DF2": -1.56, "r²SCAN+rVV10": -2.1, "optB88-vdW": -1.73, "RPBE": 3.93}, {"member": "N(CH3)2*, 6 in the cell, or 3.4 a nm²", "note": "Its own record lists doubts. ", "rev-vdW-DF2": 0.32, "r²SCAN+rVV10": -0.4, "optB88-vdW": 0.21, "RPBE": 6.67}, {"member": "CO*, 8 in the cell, or 4.6 a nm²", "note": "Its own record lists doubts.", "rev-vdW-DF2": -4.0, "r²SCAN+rVV10": -4.39, "optB88-vdW": -4.18, "RPBE": 0.78}, {"member": "H*, 8 in the cell, or 4.6 a nm²", "rev-vdW-DF2": -3.83, "r²SCAN+rVV10": -4.42, "optB88-vdW": -3.74, "RPBE": 0.64}, {"member": "NH*, 8 in the cell, or 4.6 a nm²", "rev-vdW-DF2": -2.74, "r²SCAN+rVV10": -3.14, "optB88-vdW": -2.74, "RPBE": 1.9}, {"member": "O*, 8 in the cell, or 4.6 a nm²", "rev-vdW-DF2": -2.99, "r²SCAN+rVV10": -3.59, "optB88-vdW": -2.98, "RPBE": 1.73}, {"member": "CH3*, 10 in the cell, or 5.7 a nm²", "note": "Its own record lists doubts.", "rev-vdW-DF2": 0.1, "r²SCAN+rVV10": -0.33, "optB88-vdW": -0.1, "RPBE": 5.45}, {"member": "CO*, 16 in the cell, or 9.1 a nm²", "note": "Its own record lists doubts.", "rev-vdW-DF2": 0.34, "r²SCAN+rVV10": 0.2, "optB88-vdW": 0.11, "RPBE": 2.72}, {"member": "H*, 16 in the cell, or 9.1 a nm²", "rev-vdW-DF2": -3.23, "r²SCAN+rVV10": -3.81, "optB88-vdW": -3.18, "RPBE": 1.31}, {"member": "NH*, 16 in the cell, or 9.1 a nm²", "note": "Its own record lists doubts. ", "r²SCAN+rVV10": -1.24, "optB88-vdW": -0.57, "RPBE": 3.98}, {"member": "O*, 16 in the cell, or 9.1 a nm²", "note": "Its own record lists doubts.", "rev-vdW-DF2": -1.7, "r²SCAN+rVV10": -2.18, "optB88-vdW": -1.69, "RPBE": 3.35}, {"member": "Si*, 20 in the cell, or 11.4 a nm²", "note": "Its own record lists doubts.", "rev-vdW-DF2": -1.14, "r²SCAN+rVV10": -1.8, "optB88-vdW": -1.06, "RPBE": 2.57}, {"member": "Al*, 25 in the cell, or 14.3 a nm²", "rev-vdW-DF2": -0.87, "r²SCAN+rVV10": -1.36, "optB88-vdW": -0.93, "RPBE": 2.42}, {"member": "Zn*, 25 in the cell, or 14.3 a nm²", "rev-vdW-DF2": 0.66, "r²SCAN+rVV10": 0.01, "optB88-vdW": 0.5, "RPBE": 3.76}, {"member": "B*, 42 in the cell, or 24.0 a nm²", "note": "Its own record lists doubts.", "rev-vdW-DF2": -2.47, "r²SCAN+rVV10": -2.52, "optB88-vdW": -2.22, "RPBE": 1.91}]}]}